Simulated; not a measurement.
{"material": "amorphous In₅₆Sn₂₄Zn₂₀ oxide", "nominal_atomic_percent": {"In": 22.22, "O": 60.32, "Sn": 9.52, "Zn": 7.94}, "how_its_cells_were_made": "The learned potential PET-MAD-S 1.6 cooled 6 melts of about 99 atoms (starting temperature 3500 to 3900 K) at 76 to 240 K/ps, with its pressure corrected to DFT's, to 45% of their starting temperature, and then to 300 K in a few ps. VASP, in r²SCAN+rVV10 without spin, then relaxed each glass's atoms and volume at 0 K. Springs kept the hot anions from pairing. So fast a quench leaves more disorder than a real glass has, and the composition may really crystallise or unmix.", "cell": "Number 3 of 6. One cell's values scatter about the glass's.", "atoms_in_the_cell": {"In": 22, "O": 59, "Sn": 9, "Zn": 8}, "structure": {"method": "A learned potential's quench, last relaxed in r²SCAN+rVV10 by our DFT code.", "cubic_cell_side_angstrom": 10.828, "positions_angstrom": {"In": [[0.62, 0.74, 8.37], [2.45, 8.24, 3.18], [10.12, 9.67, 2.16], [9.36, 2.92, 5.32], [4.06, 6.11, 6.26], [2.01, 2.87, 5.68], [5.21, 8.2, 8.42], [7.6, 0.43, 3.27], [6.79, 5.64, 9.42], [9.3, 8.04, 8.16], [10.5, 10.58, 5.21], [4.15, 0.27, 8.55], [8.23, 7.25, 1.11], [4.48, 10.06, 1.41], [4.3, 3.35, 8.67], [7.21, 5.6, 6.28], [5.82, 7.85, 3.5], [9.41, 3.5, 8.97], [4.76, 10.66, 5.17], [7.89, 0.74, 7.32], [1.67, 8.68, 7.64], [7.98, 4.24, 1.8]], "O": [[2.78, 8.94, 1.16], [2.25, 2.27, 7.75], [8.28, 5.01, 8.09], [9.21, 6.96, 10.0], [4.83, 4.08, 6.84], [2.33, 10.27, 9.16], [7.26, 8.5, 9.0], [5.01, 9.74, 9.97], [6.0, 8.47, 1.35], [1.52, 7.41, 9.79], [9.34, 3.7, 3.33], [7.42, 0.62, 9.45], [10.75, 9.5, 9.12], [8.66, 0.95, 5.08], [3.41, 1.02, 2.18], [6.24, 3.62, 9.41], [8.49, 2.93, 0.07], [3.69, 3.87, 1.57], [3.31, 7.42, 7.79], [0.05, 2.09, 9.77], [2.35, 4.94, 6.72], [4.58, 1.7, 9.95], [10.76, 6.25, 3.96], [7.38, 3.68, 5.49], [0.7, 0.1, 0.95], [9.65, 5.5, 1.4], [7.69, 6.87, 3.08], [0.03, 4.09, 6.15], [9.31, 0.81, 2.23], [3.72, 1.73, 5.21], [5.87, 6.39, 7.66], [6.61, 9.7, 4.43], [4.18, 9.43, 3.55], [1.42, 5.44, 1.3], [9.37, 9.18, 4.07], [2.42, 7.16, 5.0], [6.38, 2.93, 1.63], [0.19, 8.06, 1.19], [0.68, 1.65, 4.47], [6.87, 5.7, 0.71], [1.12, 10.46, 6.65], [1.11, 9.98, 3.48], [1.81, 4.37, 4.04], [0.14, 4.81, 9.44], [5.66, 6.58, 5.09], [8.47, 7.24, 6.14], [6.33, 0.37, 1.14], [5.88, 1.43, 3.89], [4.05, 6.8, 2.62], [4.82, 3.95, 4.02], [4.48, 9.75, 7.04], [0.24, 7.31, 7.0], [4.89, 6.68, 9.99], [5.93, 1.24, 6.81], [9.52, 2.03, 7.41], [8.54, 9.27, 0.83], [8.97, 9.83, 6.95], [0.81, 2.76, 1.72], [2.87, 4.43, 9.65]], "Sn": [[0.12, 6.29, 10.78], [0.91, 5.92, 5.68], [5.55, 2.8, 5.52], [0.23, 4.6, 2.73], [6.58, 2.08, 10.62], [6.98, 9.76, 10.56], [1.44, 1.03, 2.66], [1.29, 9.27, 10.68], [4.69, 2.54, 2.61]], "Zn": [[1.43, 4.03, 8.31], [3.4, 5.09, 3.12], [3.08, 6.33, 9.47], [7.9, 9.0, 5.59], [2.13, 3.74, 0.49], [5.01, 6.68, 0.99], [9.16, 7.18, 4.25], [10.08, 1.72, 0.65]]}}, "density": {"method": "The volume that VASP's r²SCAN+rVV10 gave after the learned potential's quench.", "known_error": "It was 4% from the measured density (root mean square) in 45 oxide glasses and dense films.", "g_per_cm3": 6.62}, "thermal_conductivity": {"method": "Calculated by the harmonic theory of Allen and Feldman, in r²SCAN+rVV10 without spin, by our plane-wave PAW DFT code. That relaxed the cell's atoms again at its volume, to 0.003 eV/Å, and found its force constants by perturbation theory, at 500 eV and Γ. They were interpolated to 4×4×4 wavevectors, with the long-ranged forces of the Born charges. A mode's diffusivity sums its couplings to the others by the heat flux, and we gave that sum's delta function a Gaussian's standard deviation of 1 meV, which is four spacings of the lower half of the modes. The modes have Bose–Einstein statistics, and the structure is frozen at every temperature. Anharmonicity, the long free paths of sound waves, any electrons' heat and a film's interfaces are left out.", "known_error": "It usually reads low, and it failed its check on films. For about 55 bulk oxide glasses at room temperature, it gave a median 0.8 of the measured value, and 0.65 to 1.1 for eight in ten. About a quarter of those were measured as diffusivities, which we multiplied by our own heat capacities. For 19 oxide and nitride films the median was 0.8 too, but that range was 0.5 to 1.6, and it predicted the changes between one laboratory's films no better than assuming none. In–Zn and In–Ga–Zn oxides read 0.45 to 0.75, and no oxide of Hf or Zr could be checked. Other temperatures are nearly unchecked, and the cold values can be much lower still, as Si₃N₄'s was at 100 K.", "at_300_k_w_per_m_k": 0.765, "along_x_y_and_z_at_300_k_w_per_m_k": [0.766, 0.767, 0.761], "by_temperature_w_per_m_k": {"100 K": 0.437, "150 K": 0.568, "200 K": 0.659, "250 K": 0.721, "300 K": 0.765, "400 K": 0.817, "500 K": 0.845, "600 K": 0.862}}, "dielectric_response": {"method": "Perturbation theory in r²SCAN+rVV10 by our DFT code, on a shifted 2×2×2 mesh, with the ions' part from the harmonic modes at Γ. One soft mode can dominate that part in a cell.", "known_error": "These weren't themselves checked against measurements. In 356 oxide cells both constants were a median 2% above those of a method in VASP, whose static constant erred by about 25% against measured oxides. That one was 1.6 to 1.8 times too high for five of nine films with much La or Zr, and only 0.4 to 0.6 of the four highest measured constants, those of Nb₂O₅, SrTa₂O₆, LaLuO₃ and a bismuth borate.", "electronic_dielectric_constant": 4.48, "static_dielectric_constant": 15.9, "mean_born_charges_e": {"In": 3.29, "O": -2.12, "Sn": 3.99, "Zn": 2.13}}, "notes_on_the_results": {"remarks": ["1 of the 6 melts showed Bragg peaks at first, and ended amorphous only when cooled again, faster."]}, "run_times": ["r²SCAN+rVV10 relaxation, perturbation theory with a field and Allen–Feldman sums in our DFT code (98 atoms): 646 s on 16 vCPUs (AMD EPYC)."]}